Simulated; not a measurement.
{"formula": "BiSbTe3", "space_group": "P2/m", "property": "self-trapping of a carrier as a small polaron", "of": {"carrier": "electron"}, "method": {"name": "r²SCAN+rVV10 supercell at one k-point, searched from several distortions in PBEsol, with the carrier's self-interaction avoided by taking its energy from an orbital of the distorted, neutral cell and its forces from a run with a twentieth of it", "program": "VASP 6.6.1, with our DFT code for the permittivities", "known_error": "In 34 cases in oxides and halides, of which only three were free holes, it agreed with measurement on whether a carrier traps itself."}, "notes": ["A starting distortion around a single atom was calculated for Sb and Bi, and for no other element.", "Only a few of the crystal's bonds and sites were distorted, so a trap elsewhere isn't ruled out.", "The values leave out spin–orbit coupling.", "The remaining notes are on the crystal's structure and ground state.", "The ground state's two gaps alone don't show whether spin–orbit coupling has inverted the bands.", "Without spin–orbit coupling, the gap in r²SCAN+rVV10 of a compound of Pb, Bi or Po can be far wider than the real one, as it is in PbTe and Bi₂Te₃.", "With spin–orbit coupling a gap in r²SCAN+rVV10 is usually too narrow, unless the bands are inverted, so it needn't be nearer the real one than the gap without."], "values": {"trapping_energy_eV": 0.0}, "structure": {"cell": {"a": 7.521, "b": 4.338, "c": 10.715, "beta": 103.49}, "sites": [["Bi", "2m", 0.3964, 0, 0.1946], ["Sb", "2n", 0.1015, 0.5, 0.8087], ["Te", "1a", 0, 0, 0], ["Te", "1e", 0.5, 0.5, 0], ["Te", "2m", 0.207, 0, 0.6467], ["Te", "2n", 0.2762, 0.5, 0.3593]], "relaxed_in": "r²SCAN+rVV10", "starting_structure": "an ordered model of a disordered alloy, made by putting other elements into a structure from the Materials Project or the Crystallography Open Database and relaxing it with the learned potential PET-OMat"}, "ground_state": {"method": "r²SCAN+rVV10", "program": "our DFT code", "energy_above_hull_meV_per_atom": 0, "magnetic_order": "none"}, "notes_on_the_results": {"notes": ["The supercell has 50 atoms, and its images lie 11.5 Å apart. In that cell, at one mean-value k-point, away from Γ, VASP relaxed four starting distortions with PBEsol, in which none bound the electron, and then the likeliest of them with r²SCAN+rVV10. In r²SCAN+rVV10, at that k-point, the undistorted cell's lowest empty orbital is 36% on Bi, 34% on Te and 30% on Sb, counting only what lies within spheres about the atoms, which would miss much of it if it is s-like.", "No self-trapped electron was found. From the likeliest starting structure it spread too far to count as localised in both functionals, even when the forces that it exerts on the atoms were artificially increased. So the trapping energy is given as 0. A large polaron, wider than the cell, isn't ruled out."]}, "run_times": {"this_property": ["Our DFT code, r²SCAN single point, 2 runs (10 atoms): 9 s (30 k-points) and 19 s (120 k-points) on 4 vCPUs (AMD EPYC).", "Our DFT code, r²SCAN single point with band energies (10 atoms, 72 k-points, bands at 124 k-points): 15 s on 16 vCPUs (AMD EPYC).", "Our DFT code, r²SCAN single point with band energies, 2 runs (10 atoms, 72 k-points): 15 s (bands at 11 k-points) and 20 s (bands at 33 k-points) on 4 vCPUs (AMD EPYC).", "Our DFT code, r²SCAN DFPT permittivity and Born charges with their ground state (10 atoms, 30 k-points): 2.0 min on 16 vCPUs (AMD EPYC).", "Our DFT code, r²SCAN DFPT Γ-point phonons with their ground state (10 atoms, 30 k-points): 6.3 min on 16 vCPUs (AMD EPYC)."]}}